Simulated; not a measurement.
{"step": "AlH3(N(CH3)3)* → AlH2(N(CH3)3)* + H*", "covered_by": "Br*, 10 in the cell, or 7.1 a nm²", "face": "Al₃Ti(110)", "about": "Part of a network of reactions for the thermal atomic layer deposition of Al3Ti on itself. The slab was cut from the crystal at rev-vdW-DF2's lattice (a = 3.833, c = 8.610 Å), and is 8.1 Å thick, with its lowest 57% of atoms held and Al outermost. In rev-vdW-DF2 it had the lowest surface energy of 23 endings of 9 low-index faces that aren't polar, each in its smallest cell, at chemical potentials midway between those of the film's equilibria with its two neighbouring solids. In rev-vdW-DF2's tests of this slab with Cl, CO and an adatom, a finer k-mesh than the energies' moved an energy of adsorption by up to 0.03 eV (1.9%), a wider cell (where the site was the same) by 0.007 eV (0.5%), and more held layers by 0.07 eV (4.5%), where the percentages are of those energies' mean size.", "method": "Plane-wave PAW DFT in our DFT code. rev-vdW-DF2 made the structures and vibrations, from starts that learned potentials proposed, and r²SCAN+rVV10, optB88-vdW and RPBE are single points on those structures. optB88-vdW is close kin to rev-vdW-DF2, so their agreement shows little. RPBE has no dispersion, so it binds large fragments too weakly, to the slab and to each other. A star marks what is adsorbed. Energies are electronic, with no zero-point energy unless they say so. PET-MAD ran with D3 dispersion. The slab is Al66Ti18, with its lowest 48 atoms held, in a cell of 1.40 nm² by 27.5 Å, with a dipole correction. Its k-mesh is 2×2 shifted for structures and 3×3 shifted for energies, which are extrapolated from a Gaussian smearing of 0.2 eV. Each energy had a search for lower electronic states. rev-vdW-DF2's also tested for a magnet, and the other methods have spin only where it found one. In a bond or a structure the slab's atoms are marked (s) and the layer's (l), and z is from the slab's highest atom under the layer alone. Atoms count as bonded within 1.22 times the sum of their covalent radii plus 0.1 Å, and hollows of different stacking aren't told apart. Wavenumbers are with the slab held still, so by the reduced mass the stretch of a bond to one of its atoms is too low, by up to about half where that atom is much the lighter. The layer is held still too, so the stretch of a heavy atom's bond to one of its light atoms can be several times too low. The layer's copies are spectators, and whatever the equation names is added to them. Every structure has that same count, which stay whole on the slab but are arranged anew, and its energy is taken against the layer alone, as its own search arranged it, which needn't be the lowest way. What is added can squeeze the spectators into the rest of a small cell, which can cost more than on a wide face at this coverage. Only a metal atom that is added, bare or in a complex, may bond to spectators, and not if one of its ligands is their like. Any other bond to one counts as another species, and so as another step. Whether such a layer would form, or last at a process's temperature, isn't tested here. Each reactant and product is at its lowest found, in a cell of its own with the whole layer. But AlH3(N(CH3)3)* was sought by landing the free molecule, so a lower form may lie behind a barrier. A path may pass through such a form, and the values still count from the given one.", "the_layer_alone_in_rev-vdW-DF2": {"copies_by_their_bonds": {"Br to 2 Al": 4, "Br to 2 Al and 1 Ti": 3, "Br to 1 Al": 3}, "it_rebuilds_the_face": "It moves atoms of the slab by up to about 1.6 Å."}, "search": "The learned potential PET-MAD began 18 scans and 40 guesses with the bonds half made, tried tops in 64 further arrangements of the spectators, and refined the lowest. DFT tried 3 of its lowest paths, and a lower one may exist. Moves between sites, of the spectators too, are taken to be faster than the step.", "known_errors": ["Against 15 barriers of small molecules on Ru, Rh, Ir and NiAl, derived from measurements (three are those of functionals that match molecular beams, one of them RPBE), the mean absolute error was 0.41 eV (46% of the mean size) in rev-vdW-DF2, 0.50 (55%) in r²SCAN+rVV10, 0.35 (39%) in optB88-vdW and 0.16 (18%) in RPBE. On average rev-vdW-DF2 put the 7 from the gas 0.56 eV (77%) too low, the 5 splittings on the surface 0.29 eV (31%) too low and the 3 recombinations 0.28 eV (22%) too high. In rev-vdW-DF2, 29 differences between them of over 0.2 eV (0.87 on average) were 58% off, and 86% had the right sign. So rev-vdW-DF2 missed our pass mark (0.2 eV and 25%, with differences under 50% off and 85% right in sign). RPBE met it. Trends between faces are barely tested. No measured case had a halogen, a precursor or a large ligand, or was on Mo or a silicide.", "In all 26 whole reactions that were checked against tabulated enthalpies (of metal halides, carbonyls and RuO₄), all four methods put the way from the gaseous precursor to the film too far uphill, by a mean 1.6 to 1.9 eV a molecule (47% to 57% of the mean size). Their spread doesn't show this error, and how it's shared among the steps is unknown.", "That check is of clean faces. Among spectators only two values were checked, water's binding among O on Ru and CO's barrier to burning among O on Rh (with 0.44 of a layer, against the measured 0.5), and the mean absolute error was 0.18 eV (20% of the mean size) in rev-vdW-DF2, 0.33 (37%) in r²SCAN+rVV10, 0.18 (21%) in optB88-vdW and 0.27 (30%) in RPBE. These are too few for a pass.", "A lower arrangement may exist. A fragment that is no step's reactant has seldom had such a start.", "Of 161 random states and tops on covered faces, a search twice as long from another seed found one lower by over 0.1 eV for 29 (18%), by 1.12 eV at most, and only a higher one for 25. It found one for 1 of the 2 that had none.", "In 14 random cases with no spin in the narrower cells, VASP's r²SCAN+rVV10 gave the saddles' heights over their two ends within 0.008 eV of this program's on average (1.0% of their mean size), and 0.04 eV at worst."], "outcome": "The top is a saddle that was converged on DFT's forces, with a negative curvature along its mode. DFT relaxations from its two sides gave the structures before and after it. Those could stop at 0.05 eV/Å, so either may be a shelf and no true minimum.", "top_above_the_reactants_eV": {"covered": {"rev-vdW-DF2": 0.58, "r²SCAN+rVV10": 0.35, "optB88-vdW": 0.68, "RPBE": 0.68, "range": "0.33 eV, 58% of their mean size (0.33 eV without RPBE)"}, "clean": {"rev-vdW-DF2": 0.06, "r²SCAN+rVV10": 0.06, "optB88-vdW": 0.11, "RPBE": 0.15}}, "top_above_the_free_molecule_eV": {"covered": {"r²SCAN+rVV10": -1.13, "optB88-vdW": -0.8, "RPBE": 0.72, "signs": "differ, but only by RPBE's"}, "clean": {"rev-vdW-DF2": -1.4, "r²SCAN+rVV10": -1.62, "optB88-vdW": -1.27, "RPBE": -0.47}}, "rise_of_the_top_from_the_clean_face_eV": {"r²SCAN+rVV10": 0.49, "optB88-vdW": 0.47, "RPBE": 1.19, "signs": "agree"}, "entrance": "PET-MAD pressed the molecule through the layer onto the slab and lifted it off in several ways, and DFT relaxed only the highest point of the lowest one or two, with the height of its centre held and springs that keep its bonds from stretching far, which can raise it. A point whose layer then moved by over 0.8 Å is passed over, so the easiest way in may be lower. It lay 3.6 Å from the slab, and at -0.44 eV against the free molecule in rev-vdW-DF2. So no clear barrier over the gas was seen, but the potential may hide one further in.", "rates": {"about": "By transition-state theory, at kT/h over the highest in free energy of the top and the two sides, with no tunnelling, diffusion or count of equivalent paths. Where two fragments meet, a constant is per site, and is to be multiplied by both coverages. The adsorbate's atoms vibrate harmonically on a rigid slab, with imaginary modes and those under 50 cm⁻¹ raised to that, which understates the entropy of what is loosely bound. They leave out the layer's own vibrations and the entropy of its arrangements. The products apart have no energy here, so no rise to them is counted.", "°C": [200, 300, 400], "forward": {"rev-vdW-DF2_zero_point_change_to_the_top_eV": -0.08, "rev-vdW-DF2_prefactor_over_the_top_at_300_°C_per_s": "5.7e+12", "log10_rate_constant_per_s": {"rev-vdW-DF2": [7.4, 8.4, 9.1], "r²SCAN+rVV10": [9.8, 10.3, 10.7], "optB88-vdW": [6.3, 7.5, 8.3], "RPBE": [6.3, 7.5, 8.3], "range": [3.5, 2.8, 2.4], "range_without_RPBE": [3.5, 2.8, 2.4]}}, "from_the_gas": {"about": "Of an ideal gas that is trapped at every collision, and then either leaves or takes this step, on 15 sites a nm². It assumes a free way to where the path begins, which may be a ready hole in the layer, so the real chance may be orders of magnitude lower.", "collisions_per_site_and_s_at_10_Pa": [8600.0, 7800.0, 7200.0], "log10_chance_per_collision_if_the_way_in_is_free": {"rev-vdW-DF2": [0.0, 0.0, -0.1], "r²SCAN+rVV10": [0.0, 0.0, 0.0], "optB88-vdW": [0.0, 0.0, -0.3], "RPBE": [-13.9, -12.4, -11.3], "range": [13.9, 12.4, 11.3], "range_without_RPBE": [0.0, 0.0, 0.3]}}}, "in_rev-vdW-DF2": {"apart": {"AlH3(N(CH3)3)*": "Al to 2 Al; H to 1 Al (×2); H to 1 Ti; Al to a spectator's Br (×2)"}, "along_the_path": {"before": {"eV_against_the_top_on_the_structures_mesh": -0.06, "parting_Al1–H17_Å": 1.84, "bonded": "Al to 2 Al and 1 Ti; H to 1 Al (×2); H to 1 Al and 1 Ti"}, "top": {"eV_against_the_top_on_the_structures_mesh": 0.0, "parting_Al1–H17_Å": 2.25, "bonded": "Al to 2 Al and 1 Ti; H to 1 Al (×2); H to 1 Al and 1 Ti"}, "after": {"eV_against_the_top_on_the_structures_mesh": -0.09, "parting_Al1–H17_Å": 2.85, "bonded": "Al to 2 Al and 1 Ti; H to 1 Al (×2); H to 2 Al and 1 Ti"}}, "at_the_top": {"bonds_to_the_slab_Å": {"Al1–Al(s)": [2.62, 2.74], "Al1–Ti(s)": [2.76], "H15–Al(s)": [1.82], "H16–Al(s)": [1.78], "H17–Ti(s)": [1.86], "H17–Al(s)": [1.87]}, "own_bonds_Å": {"Al1–N6": 2.1, "C2–N6": 1.49, "N6–C7": 1.49, "N6–C11": 1.49, "Al1–H15": 1.69, "Al1–H16": 1.76}, "bader_charge_e": -0.97, "bader_charges_e": {"Al1": 1.52, "C2": 0.27, "N6": -1.14, "C7": 0.27, "C11": 0.27}, "work_function_eV": {"the_layer_alone": 5.16, "with_it": 4.31}, "wavenumbers_cm-1": "434i 89 102 119 134 151 183 245 252 286 316 324 330 426 437 515 558 674 712 806 965 969 1034 1070 1089 1098 1195 1215 1217 1221 1255 1363 1389 1392 1402 1423 1428 1429 1435 1455 1457 1464 2937 2939 2943 3022 3034 3038 3063 3076 3081", "to_the_nearest_spectators_Å": ["H14–Br(l) 2.72", "H15–Br(l) 2.92", "H16–Br(l) 3.10"], "structure_Å": "Al1 0.00 0.00 0.52; C2 0.08 -1.52 3.04; H3 -0.87 -1.95 2.70; H4 0.91 -2.10 2.62; H5 0.13 -1.57 4.14; N6 0.18 -0.10 2.61; C7 -1.00 0.63 3.16; H8 -1.01 0.51 4.26; H9 -0.94 1.69 2.91; H10 -1.92 0.21 2.74; C11 1.41 0.47 3.23; H12 1.35 0.36 4.32; H13 1.50 1.53 2.97; H14 2.29 -0.07 2.86; H15 -1.07 1.31 0.61; H16 -1.10 -1.37 0.63; H17 1.90 0.57 -0.54; Ti(s) 0.94 0.15 -2.08; Al(s) -0.63 -2.08 -0.93; Al(s) -0.53 2.35 -0.77; Al(s) 2.26 2.39 -0.72; Br(l) 3.35 -2.04 1.32; Br(l) -3.53 2.55 1.57; Br(l) -4.16 -0.94 0.30"}}, "notes": ["AlH3(N(CH3)3)* is bound differently on the clean face (Al to 4 Al and 1 Ti; H to 1 Al (×3)), so the two faces' values are of unlike states."], "doubts": ["Some of these results are doubtful; see the notes after them."], "notes_on_the_results": {"doubts": ["AlH3(N(CH3)3)*, with the layer, moves an atom of the slab by about 1.65 Å, so it doesn't simply lie on the face as that was cut.", "In rev-vdW-DF2 1 of 7 starts of AlH3(N(CH3)3)* didn't stay as they were. The lowest of those moved an atom of the surface by 2.6 Å, 0.10 eV below the given state, which may be short-lived.", "The top, with the layer, moves an atom of the slab by about 1.57 Å, so it doesn't simply lie on the face as that was cut."]}, "run_times": ["a search for a fragment's layers with the learned potential PET-MAD (102 atoms): 3,345 s on 16 vCPUs (AMD EPYC).", "anneals by molecular dynamics, and relaxations with a learned potential, and not DFT (94 atoms): 124 s on one shared H100.", "relaxations with a learned potential, and not DFT (94 atoms): 1 s on one shared H100.", "rev-vdW-DF2 relaxation of a slab in our DFT code, 5 runs (94 atoms): 75 to 216 s each on 16 vCPUs (AMD EPYC, Intel Xeon).", "rev-vdW-DF2 single point on a slab in our DFT code, with a search for lower electronic states, 4 runs (94 to 111 atoms): 29 to 405 s each on 16 vCPUs (AMD EPYC, Intel Xeon).", "a search for a fragment's poses with the learned potential PET-MAD (101 atoms): 839 s on 16 vCPUs (AMD EPYC).", "a search for a step's saddles with the learned potential PET-MAD, 2 runs (101 to 111 atoms): 947 to 2,221 s each on 16 vCPUs (AMD EPYC, Intel Xeon).", "a search for a fragment's poses among spectators with the learned potential PET-MAD (111 atoms): 2,987 s on 16 vCPUs (AMD EPYC).", "rev-vdW-DF2 search for a saddle and its ends in our DFT code, with the learned potential PET-MAD choosing the steps (111 atoms): 1,776 s on 16 vCPUs (AMD EPYC).", "r²SCAN+rVV10 single point on a slab in our DFT code, with a search for lower electronic states, 2 runs (94 to 111 atoms): 196 to 231 s each on 16 vCPUs (Intel Xeon).", "optB88-vdW single point on a slab in our DFT code, with a search for lower electronic states, 2 runs (94 to 111 atoms): 33 to 39 s each on 16 vCPUs (AMD EPYC).", "RPBE single point on a slab in our DFT code, with a search for lower electronic states, 2 runs (94 to 111 atoms): 26 to 49 s each on 16 vCPUs (AMD EPYC, Intel Xeon).", "rev-vdW-DF2 force constants of an adsorbate by finite differences in our DFT code, 3 runs (111 atoms): 486 to 773 s each on 16 vCPUs (AMD EPYC)."]}